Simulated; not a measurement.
{"formula": "FeCo7", "space_group": "P4/mmm", "property": "magnetocrystalline anisotropy and orbital moments", "method": {"name": "r²SCAN with spin–orbit coupling, in the projected form, by second variation, summed by tetrahedra, without the spins' canting", "program": "dft", "known_error": "On 20 ferromagnetic metals in our tests, given their measured structures and orders, it had the measured easy direction for 16 and the anisotropy constant within a factor of two for 10, but another order can reverse its sign. r²SCAN has no unique form for spins that can tilt. On 60 random magnets with small cells, in the DFT code but with smearing, older PAW data and coarser k-meshes, the spin–orbit part in its multicollinear form, which we trust less, differed from the projected form's by a median of 21%, and had the other sign for 6."}, "notes": ["The anisotropy is for 0 K, and includes the dipolar energy. We haven't tested the orbital moments against measurements.", "An element's sites are numbered as they come in the structure.", "The remaining notes are on the crystal's structure and ground state.", "r²SCAN puts the magnetic metals Cr, Fe and Co too low in energy beside many of their compounds, so one that has been made can seem unstable, most of all where that element is among its competing phases.", "r²SCAN can give a metal moments that are too large, or that the real one lacks, and can choose the wrong order."], "structure": {"cell": {"a": 4.978, "c": 3.536}, "sites": [["Fe", "1a", 0, 0, 0], ["Co", "1c", 0.5, 0.5, 0], ["Co", "2f", 0, 0.5, 0], ["Co", "4k", 0.2529, 0.2529, 0.5]], "relaxed_in": "r²SCAN", "starting_structure": "a calculated one from the Alexandria database"}, "values": {"anisotropy_constant_MJ_per_m3": -0.47, "anisotropy_energy_meV_per_magnetic_atom": -0.032, "easy_plane_at_right_angles_to": "c", "direction_is_clear_of_the_k_point_error": true, "field_that_turns_it_out_of_the_plane_T": 0.57, "spin_magnetisation_T": 2.07, "orbital_moments_μB": {"spins along c": {"Fe": 0.056, "Co1": 0.072, "Co2": 0.074, "Co3": 0.075}, "spins along a": {"Fe": 0.057, "Co1": 0.075, "Co2": 0.077, "Co3": 0.076}}}, "ground_state": {"method": "r²SCAN", "program": "dft", "energy_above_hull_meV_per_atom": 45, "magnetic_order": "ferromagnetic"}, "notes_on_the_results": {"notes": ["Spin–orbit coupling is added to the collinear state by second variation. In r²SCAN the spin moments within atomic spheres are Fe 2.95, Co1 1.95, Co2 1.93, Co3 1.93 μB. The magnetic atoms are taken to be those of Fe, Co1, Co2 and Co3.", "The spins lie in the plane at right angles to c. Along c they cost 0.0322 meV per magnetic atom more, so K = −0.47 MJ/m³, to within about 0.03 from the k-points and how they are summed.", "In meV per magnetic atom, the energy along a less that along c is made of −0.0310 from spin–orbit coupling in second variation with smearing, −0.0012 from removing the smearing and +0.0000 from the dipolar fields between the atoms (without a sample's shape). Half the change in each element's spin–orbit energy is Fe −0.0028, Co −0.0277. That splits what two elements cause together equally between them, and would add up to the first part if second order were exact.", "Orbital moments are means over a site's atoms, projected on orthogonalised (Löwdin) atomic orbitals, in second variation, and positive where parallel to the atom's spin.", "As a magnet it has no easy axis, and so no magnetic hardness.", "The dipolar part is summed over the spin density of the run without spin–orbit coupling. It leaves out each atom's field on itself, taking an atom to be all the points that lie nearest to it.", "In its projected form, r²SCAN sees the spin density only along the direction that is being tested, so a tilt of the spins away from that direction has no exchange field. Symmetry lets the spins cant when they lie along some of these directions. The projected form leaves out the energy of that canting, which can exceed the whole anisotropy, and reverse its sign.", "The finest k-mesh has 3,456 points. The directions' energies are summed on it by tetrahedra, which have no smearing but converge more slowly with the k-mesh. The density, the spin and orbital moments and the elements' shares have a Gaussian smearing of 0.1 eV. The PAW data and the cutoff, of 561 eV, are the defaults of the DFT code."]}, "run_times": {"this_property": ["r²SCAN single point (8 atoms, 432 k-points, spin-polarised): 23 s on 4 vCPUs (Intel Xeon).", "NumPy and SciPy, dipolar sum over the spin density: 4 s on 4 vCPUs (Intel Xeon).", "r²SCAN single point with force-theorem magnetic anisotropy, continued from the converged state (8 atoms, 432 k-points, 3,456-point k-mesh for the non-self-consistent bands, spin-polarised): 3.3 min on 4 vCPUs (Intel Xeon).", "Together these used 15 vCPU-minutes."]}}